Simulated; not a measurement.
{"formula": "La2PdSe3", "space_group": "Pnma", "property": "electric field gradients and quadrupole couplings", "method": {"name": "r²SCAN+rVV10", "program": "dft", "known_error": "In our tests on 74 crystals, 83 quadrupole couplings of various elements lay typically 10% from the measured ones, and within 25% four times in five, though small ones can be far off."}, "notes": ["The gradients are for atoms at rest. Vzz is the tensor's principal value of largest size. A coupling is the size of eQVzz/h, for the isotope's tabulated quadrupole moment Q (Stone, IAEA, INDC(NDS)-0833, 2021). A site's number counts its element's sites in the structure's order."], "caution": "Some of these results are doubtful; see the notes after them.", "values": {"sites": {"La1": {"Vzz_1e21_V_per_m2": 3.89, "asymmetry": 0.61, "Vzz_axis": "along a", "isotope": "139La", "quadrupole_coupling_size_MHz": 19.4, "highest_NQR_line_MHz": 3.98}, "La2": {"Vzz_1e21_V_per_m2": 3.87, "asymmetry": 0.87, "Vzz_axis": "towards a neighbouring Se", "isotope": "139La", "quadrupole_coupling_size_MHz": 19.3, "highest_NQR_line_MHz": 3.79}, "Pd": {"Vzz_1e21_V_per_m2": null}, "Se1": {"Vzz_1e21_V_per_m2": -9.22, "asymmetry": 0.09}, "Se2": {"Vzz_1e21_V_per_m2": 6.86, "asymmetry": 0.7}, "Se3": {"Vzz_1e21_V_per_m2": 8.36, "asymmetry": 0.25}}}, "structure": {"cell": {"a": 8.524, "b": 4.219, "c": 16.533}, "sites": [["La", "4c", 0.0866, 0.25, 0.2176], ["La", "4c", 0.2684, 0.25, 0.9716], ["Pd", "4c", 0.123, 0.25, 0.633], ["Se", "4c", 0.0275, 0.25, 0.3994], ["Se", "4c", 0.1883, 0.25, 0.7852], ["Se", "4c", 0.3974, 0.25, 0.5732]], "relaxed_in": "r²SCAN+rVV10", "starting_structure": "a calculated one from the Alexandria database"}, "ground_state": {"method": "r²SCAN+rVV10", "program": "dft", "energy_above_hull_meV_per_atom": 46, "magnetic_order": "none"}, "notes_on_the_results": {"notes": ["In 10²¹ V/m², Vzz comes out as +0.88 (asymmetry 0.54) at Pd. That isn't given as a value, since it's what is left of large parts that cancel, on which our codes have disagreed.", "Where the asymmetry is near 1, Vzz's sign and axis say little.", "The remaining notes are on the crystal's structure and ground state.", "In r²SCAN+rVV10, a gap as narrow as this crystal's is often half the real one, or less."]}, "run_times": {"this_property": ["r²SCAN+rVV10 single point with electric field gradients (24 atoms, 80 k-points): 29 s on 16 vCPUs (AMD EPYC)."]}}